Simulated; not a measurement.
{"formula": "SnSe2", "space_group": "Fd-3m", "property": "Raman spectrum", "method": {"name": "harmonic modes at Γ, from force constants by displacements in r²SCAN+rVV10, and Born charges and Raman tensors by perturbation theory in r²SCAN, with Placzek's formula for a powder's areas at 532 nm and 300 K, off resonance", "program": "The DFT code, with our own scripts for the modes, their symmetries and their areas", "known_error": "In our tests on 40 insulators, half of 110 measured Raman lines were met within 1.4%, and nine in ten within 7%; the line of largest area was the one that is measured strongest in 8 of 10 crystals (whose spectra we took from memory), and no efficiency was set against a measured one."}, "notes": ["Strongest means of largest area. Widths aren't calculated, and a narrow line may stand taller.", "The values leave out spin–orbit coupling."], "caution": "Some of these results are doubtful; see the notes after them.", "structure": {"origin_choice": 2, "cell": {"a": 10.843}, "sites": [["Sn", "16c", 0, 0, 0], ["Se", "32e", 0.2501, 0.2501, 0.2501]], "relaxed_in": "r²SCAN+rVV10", "starting_structure": "a guess, made by putting other elements into another crystal's structure, and relaxing or resizing it with learned potentials"}, "values": {"lines_allowed_by_symmetry": 4, "strongest_line_cm-1": 191, "strongest_line_percent_of_area": 95, "strongest_line_efficiency_1e-9_per_cm_per_sr": 9800, "total_efficiency_1e-9_per_cm_per_sr": 10000, "lines": [{"frequency_cm-1": 115, "symmetry": "Eg", "area_percent_of_strongest": 3, "kinetic_energy_and_motion": "Se 100%"}, {"frequency_cm-1": 144, "symmetry": "T2g", "area_percent_of_strongest": "<1", "kinetic_energy_and_motion": "Se 100%"}, {"frequency_cm-1": 180, "symmetry": "T2g", "area_percent_of_strongest": 2, "kinetic_energy_and_motion": "Se 100%"}, {"frequency_cm-1": 191, "symmetry": "A1g", "area_percent_of_strongest": 100, "kinetic_energy_and_motion": "Se 100%"}], "optical_modes_by_where_symmetry_allows_them": {"Raman": "A1g + Eg + 2T2g", "infrared": "3T1u", "neither Raman nor infrared": "2A2u + 2Eu + T1g + 2T2u"}, "mean_electronic_permittivity": 8.39}, "measured": ["Measured on SnSe2 (P-3m1): electronic permittivity 9.4 (along c).", "Measured on SnSe2 (P-3m1): electronic permittivity 10.7 (in the basal plane)."], "ground_state": {"method": "r²SCAN+rVV10", "program": "dft", "energy_above_hull_meV_per_atom": 6, "magnetic_order": "none"}, "notes_on_the_results": {"notes": ["In the vibration at 191 cm⁻¹, with the largest move of an atom taken as 0.1 Å, the first-order changes of length include +0.06 Å for Sn–Se (2.71 Å long).", "With a least direct gap of only 0.72 eV in r²SCAN+rVV10, the Raman strengths are rough, and in our test a gap of 1.2 eV gave ZnO the wrong strongest line. They grow fast as a gap narrows, so any error in the gap shows in them, and a laser of 2.33 eV that is near the real gap, or above it, gives other strengths, by resonance.", "A separate calculation of its harmonic spectrum, by frozen waves, found no imaginary mode at its own wavevectors.", "The remaining notes are on the crystal's structure and ground state.", "The crystal lies 6 meV per atom above another structure of this formula, a measured one (COD 1548807) in space group P-3m1.", "At its size, the gap in r²SCAN+rVV10 is typically 20 to 40% too narrow, by our tests, and can be under half the real one."]}, "run_times": {"this_property": ["r²SCAN+rVV10 finite-difference Γ-point phonons with their ground state (12 atoms, 5×5×5 k-mesh): 36 s on 16 vCPUs (AMD EPYC).", "r²SCAN DFPT permittivity and Born charges with their ground state (12 atoms, 5×5×5 k-mesh, further k-points of its own for the field's response): 27 s on 16 vCPUs (AMD EPYC).", "r²SCAN DFPT Raman tensors and χ⁽²⁾ with their ground state (12 atoms, 3×3×3 k-mesh, 6×6×6 k-mesh for the density and further k-points of its own for the field's response): 5.5 min on 16 vCPUs (Intel Xeon).", "Together these used 1.7 vCPU-hours."]}}